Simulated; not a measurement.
{"formula": "Mo2O4(P2O7)", "space_group": "Pnma", "property": "effective masses", "method": {"name": "r²SCAN without spin–orbit coupling or phonons, as the bare bands' conductivity masses, averaged over each edge's carriers at 300 K", "program": "The DFT code and BoltzTraP2 26.3.1"}, "notes": ["A carrier's mass is the harmonic mean over directions.", "The distance to the next band is the least at one k-point, among the states within 0.1 eV of the edge.", "Values are capped at 50 mₑ. A heavier mass is only rough, and the interpolation's noise can make it far too light.", "Coordinates of k are in the reciprocal axes of the conventional cell.", "The remaining notes are on the crystal's structure and ground state.", "A real form can lie above another if it is made at high pressure or temperature. DFT can also misrank two forms, as r²SCAN puts rutile above anatase, and hcp Co above bcc.", "In a wide-gap oxide of Ti, V, Nb, Ta, Mo or W, the gap in r²SCAN is typically 0 to 15% below the measured edge of absorption, by our tests."], "caution": "Some of these results are doubtful; see the notes after them.", "values": {"electron_mass_mₑ": 3.6, "electron_masses_by_direction_mₑ": {"along b": 1.4, "along a": 9.2, "along c": "over 50"}, "electron_density_of_states_mass_mₑ": 8.2, "effective_density_of_conduction_states_at_300_K_per_cm3": 5.9e+20, "conduction_bottom_at": "zone-boundary point k = (0, 0.5, 0.5)", "distance_to_the_next_conduction_band_eV": 0.0, "hole_mass_mₑ": 5.8, "hole_masses_by_direction_mₑ": {"along b": 2.6, "along c": 14, "along a": 15}, "hole_density_of_states_mass_mₑ": 7.6, "effective_density_of_valence_states_at_300_K_per_cm3": 5.3e+20, "valence_top_at": "Γ", "distance_to_the_next_valence_band_eV": 0.0}, "structure": {"cell": {"a": 12.681, "b": 6.315, "c": 10.621}, "sites": [["Mo", "4c", -0.0005, 0.25, 0.2231], ["Mo", "4c", 0.2498, 0.25, 0.4778], ["P", "4c", 0.0306, 0.25, 0.6883], ["P", "4c", 0.3436, 0.25, 0.9861], ["O", "4c", 0.046, 0.25, 0.0758], ["O", "4c", 0.107, 0.25, 0.5806], ["O", "4c", 0.112, 0.25, 0.3145], ["O", "4c", 0.3299, 0.25, 0.6019], ["O", "4c", 0.3363, 0.25, 0.3516], ["O", "4c", 0.4101, 0.25, 0.1006], ["O", "4c", 0.414, 0.25, 0.8633], ["O", "8d", 0.037, 0.0547, 0.7719], ["O", "8d", 0.2265, 0.5558, 0.4703]], "relaxed_in": "r²SCAN", "starting_structure": "a measured one from the Crystallography Open Database"}, "ground_state": {"method": "r²SCAN", "program": "dft", "energy_above_hull_meV_per_atom": 17, "magnetic_order": "none"}, "notes_on_the_results": {"notes": ["Electrons, whose edge lies at the zone-boundary point k = (0, 0.5, 0.5): 1.40 mₑ along b, 9.18 along a and 160 along c, with a harmonic mean of 3.61. Their density-of-states mass, with all bands and valleys, is 8.21 mₑ. Two bands meet at the edge, to within 5 meV.", "The remaining notes are on the crystal's structure and ground state.", "The crystal lies 17 meV per atom above another structure of this formula, one built by analogy with a form of W₂P₂O₁₁, in space group Pnma too but with its atoms arranged differently."], "on_the_method": {"known_error": "We have no test on bands as narrow as its electrons' and holes', whose masses depend strongly on the functional, and whose real carriers often hop as small polarons."}}, "run_times": {"this_property": ["r²SCAN single point with band energies, 5 runs (60 atoms, 12 k-points): from 18 s (bands at 18 k-points) to 2.6 min (bands at 320 k-points) on 16 vCPUs, summing to 7.8 min.", "BoltzTraP2, band interpolation and Boltzmann transport (60 atoms, 18 bands, 348 irreducible k-points): 6 s on 4 vCPUs (AMD EPYC).", "Together these used 2.1 vCPU-hours."]}}